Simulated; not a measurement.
{"formula": "V4Rh5As5", "space_group": "I-4", "property": "orbital make-up of the electronic states", "method": {"name": "r²SCAN, with Löwdin's projections of the states", "program": "our DFT code", "known_error": "In our tests on 61 crystals, our DFT code and VASP agreed within 0.05 eV on a centre and 1 point on a share nine times in ten, but another choice of orbitals often changes a share by 10 to 60% of itself, and typically moves a centre by 0.1 eV, or by 0.3 for an early metal's d and 0.7 for a metal's p."}, "notes": ["Our DFT code projects the states on free atoms' orbitals, made orthogonal by Löwdin's method, and our own script averages over energy, so counts and shares are approximate.", "A shell's centre is the mean energy of the middle 80% of its filled states, over all its element's atoms, and its marks are the means around their 10% and 90% points. Its count includes its share of the bonds, so a formally empty shell has one too.", "Energies are from the valence-band top, and states are counted down to −12 eV, or −17 for V 3d, As 4s and As 4p. A shell may have gaps between its marks, so its centre is a mean and needn't be a level. Weight in a distant band can pull a mark far out, and the centre too.", "The shares of the highest filled and the lowest empty state are means over any states that are degenerate with them. Those within 0.3 eV can differ, since a flatter band nearby can outweigh that state.", "The rest of the states lies in shells that aren't named, such as most elements' outer s, or in no orbital, as between the atoms. Most metals' empty p shells aren't projected on, so their neighbours' counts and shares take in part of that weight."], "values": {"filled_shells": {"V 3d": {"electrons_per_atom": 3.8, "centre_eV": -1.78, "lower_mark_eV": -4.7, "upper_mark_eV": -0.3}, "Rh 4d": {"electrons_per_atom": 8.3, "centre_eV": -3.22, "lower_mark_eV": -5.1, "upper_mark_eV": -1.3}, "As 4s": {"electrons_per_atom": 1.6, "centre_eV": -11.46, "lower_mark_eV": -12.0, "upper_mark_eV": -7.0}, "As 4p": {"electrons_per_atom": 3.7, "centre_eV": -3.56, "lower_mark_eV": -5.6, "upper_mark_eV": -0.6}}, "shares_within_0.3_eV_of_the_valence_band_top_percent": {"V 3d": 44, "Rh 4d": 27, "As 4p": 23, "As 4s": 1, "the rest": 5}, "shares_within_0.3_eV_of_the_conduction_band_bottom_percent": {"V 3d": 86, "Rh 4d": 6, "As 4p": 4, "As 4s": 2, "the rest": 2}, "shares_of_the_highest_filled_state_percent": {"V 3d": 43, "Rh 4d": 28, "As 4p": 23, "the rest": 6}, "shares_of_the_lowest_empty_state_percent": {"V 3d": 91, "Rh 4d": 3, "As 4p": 2, "As 4s": 2, "the rest": 2}}, "structure": {"cell": {"a": 9.044, "c": 5.782}, "sites": [["V", "8g", 0.0992, 0.2004, 0.2532], ["Rh", "2a", 0, 0, 0], ["Rh", "8g", 0.107, 0.7125, 0.4814], ["As", "2c", 0, 0.5, 0.25], ["As", "8g", 0.091, 0.2112, 0.7567]], "relaxed_in": "r²SCAN", "starting_structure": "a calculated one from the Open Quantum Materials Database"}, "ground_state": {"method": "r²SCAN", "program": "our DFT code", "energy_above_hull_meV_per_atom": 79, "magnetic_order": "none"}, "notes_on_the_results": {"notes": ["The remaining notes are on the crystal's structure and ground state.", "At its size, the gap in r²SCAN is typically 20 to 40% too narrow, by our tests, and can be under half the real one."]}, "run_times": {"this_property": ["Our DFT code, r²SCAN single point with density of states (14 atoms, 6×6×6 k-mesh, 12×12×12 k-mesh for the density of states): 1.9 min on 16 vCPUs (Intel Xeon)."]}}